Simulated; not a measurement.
{"formula": "La3ZnN", "space_group": "R-3c", "property": "plasma frequency and Fermi velocity", "method": {"name": "r²SCAN+rVV10", "program": "The DFT code and BoltzTraP2 26.3.1", "known_error": "In our tests on 28 metals, its plasma frequencies missed the measured ones by 13% in the median and were mostly too high, most of all in the magnets Fe and FeSn, at 1.7 and 2.6 times the measured."}, "notes": ["BoltzTraP2 interpolated the bands from 4579 irreducible k-points. The sums over the Fermi surface are at 300 K, without spin–orbit coupling. The plasma frequency is Drude's, unscreened. All electrons are taken to have one mean free path λ, which isn't calculated. Correlations that make electrons heavier are left out."], "caution": "Some of these results are doubtful; see the notes after them.", "values": {"plasma_frequency_eV": 1.37, "rms_fermi_velocity_1e5_m_per_s": 2.81, "resistivity_times_mean_free_path_1e-16_ohm_m2": 85.4, "lowest_plasma_frequency_eV": 1.29, "highest_plasma_frequency_eV": 1.52, "resistivity_times_mean_free_path_along_best_axis_1e-16_ohm_m2": 83.6, "resistivity_times_mean_free_path_along_worst_axis_1e-16_ohm_m2": 86.3}, "structure": {"cell": {"a": 7.103, "c": 17.505}, "sites": [["La", "18e", 0.4289, 0, 0.25], ["Zn", "6a", 0, 0, 0.25], ["N", "6b", 0, 0, 0]], "relaxed_in": "r²SCAN+rVV10", "starting_structure": "a calculated one from the Alexandria database"}, "ground_state": {"method": "r²SCAN+rVV10", "program": "dft", "energy_above_hull_meV_per_atom": 0, "magnetic_order": "none"}, "notes_on_the_results": {"notes": ["The plasma frequency is 1.29 eV in the ab plane and 1.52 along c, with a root mean square of 1.37. On their own k-mesh, these sums have 0.23 states per eV and atom at the Fermi level.", "The resistivity times λ is 86.3 × 10⁻¹⁶ Ω m² in the ab plane and 83.6 along c, with a harmonic mean of 85.4.", "In this method it has few carriers, whose number rests on a slight overlap of the bands, so these figures are only rough."]}, "run_times": {"this_property": ["r²SCAN+rVV10 single point with band energies, 13 runs (10 atoms, 6×6×6 k-mesh): from 11 s (bands at 44 k-points) to 69 s (bands at 1,526 k-points) on 16 vCPUs (AMD EPYC), summing to 7.0 min.", "BoltzTraP2, band interpolation and Boltzmann transport, 5 runs (10 atoms, 7 bands): from 4 s (44 irreducible k-points) to 20 s (1,652 irreducible k-points) on 4 vCPUs (AMD EPYC), summing to 38 s.", "BoltzTraP2, band interpolation and Boltzmann transport (10 atoms, 7 bands, 4,579 irreducible k-points): 76 s on 32 vCPUs (AMD EPYC).", "Together these used 2.6 vCPU-hours."]}}